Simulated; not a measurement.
{"formula": "Cd4ZnSe5", "space_group": "R3m", "property": "point defect", "of": {"defect": "Al on Zn's site"}, "method": {"name": "HSE06 supercell at one k-point, with the atoms held where r²SCAN+rVV10 left them after a search in PBEsol, and corrected for its size", "program": "VASP 6.6.1, with our DFT code for the band gap and the permittivities, and pydefect 0.10.1 for the correction"}, "notes": ["Charges from +1 to −1 were calculated, in a supercell of 70 atoms whose images lie 11.2 Å apart. There, at one mean-value k-point, away from Γ, VASP relaxed eleven defect structures with PBEsol, and then, with r²SCAN+rVV10, the best at each charge that the defect held. A relaxation stops, often at its first step in the second functional, once it is predicted to gain under 4 meV more in the first or 8 meV in the second, and that gain is counted. One that runs out of steps may have up to 50 meV left. The size correction (after Kumagai and Oba) uses a static permittivity of 9.7 to 10.1 by axis.", "Only the nearest neighbours are listed, so longer bonds may be left out.", "A shallow level's depth isn't the hybrid's own, since the model takes its mass and permittivity from the study in r²SCAN."], "caution": "Some of these results are doubtful; see the notes after them.", "values": {"host_band_gap_eV": 1.57, "stable_charges": [1, 0], "transition_levels": [{"charges": "+1/0", "above_valence_band_eV": 1.55, "below_conduction_band_eV": 0.02, "kind": "shallow donor"}]}, "structure": {"cell": {"a": 4.24, "c": 52.336}, "sites": [["Cd", "3a", 0, 0, 0], ["Cd", "3a", 0, 0, 0.1965], ["Cd", "3a", 0, 0, 0.4018], ["Cd", "3a", 0, 0, 0.5983], ["Zn", "3a", 0, 0, 0.7986], ["Se", "3a", 0, 0, 0.0503], ["Se", "3a", 0, 0, 0.2468], ["Se", "3a", 0, 0, 0.4523], ["Se", "3a", 0, 0, 0.6485], ["Se", "3a", 0, 0, 0.8452]], "relaxed_in": "r²SCAN+rVV10", "starting_structure": "a calculated one from the Alexandria database"}, "ground_state": {"method": "r²SCAN+rVV10", "program": "our DFT code", "energy_above_hull_meV_per_atom": 18, "magnetic_order": "none"}, "notes_on_the_results": {"notes": ["VASP then ran HSE06 on two of the defect's structures and on the perfect cell, with the atoms held. Those are the states that were stable in r²SCAN or might become so, and the hybrid hasn't tested any other charge. The valence-band top is the perfect cell's highest level, moved by r²SCAN's step from its k-point to the true top, and the gap of 1.6 eV is HSE06's by our DFT code.", "As the Fermi level rises through the gap, the defect's charge goes from +1 to 0. (+1/0) is shallow: no deeper state of its electron was found, and a hydrogen-like model with a calculated band mass of 0.11 free-electron masses binds it by roughly 0.016 eV. No negative state was found to be stable in the gap.", "Counting from the valence-band top, the study from r²SCAN+rVV10's energies, in the same gap, has (+1/0) shallow, about 0.016 eV from the conduction-band bottom by a hydrogen-like model.", "At a charge of +1, it has 4 Se at 2.40 to 2.49 Å, where Zn had 4 Se at 2.44 to 2.54 Å.", "In HSE06 some of the charge is in a band at a charge of 0, so that state is left out.", "At a charge of −1 the extra electrons spread widely from each of the search's usual starting structures that settled in PBEsol, whose conduction band lies too low. So four distorted starting structures were relaxed again at a k-point where that band lies 0.53 eV higher. The lowest structure that kept those electrons localised was relaxed in r²SCAN+rVV10 at the usual k-point, and kept them there too.", "These further numbers aren't settled. A state at a charge of 0 isn't counted, since some of the charge is in a band. If it is counted, then by HSE06's own states, at +1 and 0, (+1/0) lies 0.86 eV inside the conduction band. The energy of so spread an electron depends on the cell. At its one k-point, the perfect crystal's lowest empty level lies 1.24 eV above the conduction-band bottom, and the electron gains up to 0.07 eV by exchange with itself.", "The remaining notes are on the crystal's structure and ground state.", "At its size, the gap in r²SCAN+rVV10 is typically 20 to 40% too narrow, by our tests, and can be under half the real one."], "on_the_method": {"known_error": "Twenty donors' levels were 0.13 eV from measured ones on average, but the eight deeper than 0.1 eV were 0.3 off and the worst 1.2."}}, "run_times": {"this_property": ["Our DFT code, r²SCAN single point, 2 runs (10 atoms): 15 s (49 k-points) and 31 s (169 k-points) on 4 vCPUs (AMD EPYC).", "Our DFT code, r²SCAN single point with band energies, 2 runs (10 atoms, 49 k-points): 15 s (bands at 3 k-points) and 25 s (bands at 28 k-points) on 4 vCPUs (AMD EPYC).", "Our DFT code, HSE06 single point (10 atoms, 64 k-points): 83 s on 16 vCPUs (Intel Xeon).", "Our DFT code, r²SCAN single point with band energies (10 atoms, 100 k-points, bands at 4 k-points): 15 s on 4 vCPUs (Intel Xeon 6975P-C).", "Our DFT code, r²SCAN DFPT Γ-point phonons, permittivity and Born charges with their ground state (10 atoms, 100 k-points, 200-point k-mesh for the density and further k-points of its own for the field's response): 6.9 min on 4 vCPUs (Intel Xeon Platinum 8488C).", "pydefect, finite-size charge corrections, 12 runs: 2 s each on 4 vCPUs, summing to 24 s.", "Its runs, timed or not, include those on the perfect crystal, and the semilocal search for the defect's structures."]}}